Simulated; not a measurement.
{"formula": "C16H10S2", "space_group": "P-1", "property": "spin–orbit splittings at the band edges", "method": {"name": "r²SCAN with spin–orbit coupling", "program": "dft", "known_error": "In our tests on 11 semiconductors with no atom heavier than tellurium, r²SCAN's split-off energies were typically 5% under the measured ones (in Carrier and Wei, arXiv:cond-mat/0403409), while its gaps are usually too narrow, and its spin splittings have had only one test against measurement (Sakano et al., arXiv:1205.3005)."}, "notes": ["The bands, and so the gap, were made self-consistent with spin–orbit coupling, with no atom moved.", "The crystal has an inversion, which with time reversal keeps every level twofold, so no band's spins are split.", "Coordinates of k are in the reciprocal axes of the conventional cell.", "The remaining notes are on the crystal's structure and ground state.", "In a crystal of molecules, the gap in r²SCAN+rVV10 was typically 35 to 45% narrower than by G₀W₀ in our tests."], "values": {"r²SCAN_gap_without_the_coupling_eV": 2.97, "r²SCAN_gap_with_the_coupling_eV": 2.97, "valence_top_at": "zone-boundary point k = (0.5, 0, −0.5)", "conduction_bottom_at": "zone-boundary point k = (0.5, 0, 0)", "valence_spin_splitting_meV": 0, "valence_spin_splitting_coefficient_α_eV_Å": 0, "conduction_spin_splitting_meV": 0, "conduction_spin_splitting_coefficient_α_eV_Å": 0}, "structure": {"cell": {"a": 5.83, "b": 8.574, "c": 13.056, "alpha": 95.41, "beta": 99.01, "gamma": 104.2}, "sites": [["C", "2i", 0.0083, 0.4962, 0.316], ["C", "2i", 0.0593, 0.31, 0.4406], ["C", "2i", 0.1564, 0.4399, 0.389], ["C", "2i", 0.1538, 0.9471, 0.3093], ["C", "2i", 0.1902, 0.761, 0.582], ["C", "2i", 0.2023, 0.7381, 0.0731], ["C", "2i", 0.2122, 0.2509, 0.5138], ["C", "2i", 0.2393, 0.5754, 0.7055], ["C", "2i", 0.2454, 0.9135, 0.2363], ["C", "2i", 0.2949, 0.6833, 0.9896], ["C", "2i", 0.3383, 0.7036, 0.654], ["C", "2i", 0.3454, 0.2003, 0.5747], ["C", "2i", 0.3229, 0.1213, 0.9415], ["C", "2i", 0.345, 0.8638, 0.1505], ["C", "2i", 0.4161, 0.0656, 0.8584], ["C", "2i", 0.4665, 0.2482, 0.0175], ["H", "2i", 0.017, 0.684, 0.079], ["H", "2i", 0.0853, 0.5964, 0.2763], ["H", "2i", 0.0732, 0.9764, 0.3738], ["H", "2i", 0.1374, 0.0661, 0.9467], ["H", "2i", 0.1818, 0.587, 0.9301], ["H", "2i", 0.2676, 0.86, 0.5414], ["H", "2i", 0.3485, 0.4963, 0.406], ["H", "2i", 0.3036, 0.9675, 0.7997], ["H", "2i", 0.4676, 0.1586, 0.6282], ["H", "2i", 0.5304, 0.7597, 0.6709], ["S", "2i", 0.3288, 0.3123, 0.12], ["S", "2i", 0.4223, 0.4906, 0.7945]], "relaxed_in": "r²SCAN+rVV10", "starting_structure": "a measured one from the Crystallography Open Database"}, "ground_state": {"method": "r²SCAN+rVV10", "program": "dft", "energy_above_hull_meV_per_atom": 314, "magnetic_order": "none"}, "notes_on_the_results": {"notes": ["Without the coupling, the valence edge at the zone-boundary point k = (0.5, 0, −0.5) has three levels within 231 meV. With it, the second pair of levels there lies 73 meV lower than the first, and the third 231 meV lower. The closest fit to one threefold level has a split-off energy of 4.2 meV. That doesn't count as a value, since unrelated levels can fit so small an energy by chance.", "Without the coupling, the conduction edge isn't a threefold level that lies clear of the other bands, so it gets no split-off energy.", "The remaining notes are on the crystal's structure and ground state.", "Its volume ends 7% smaller than in the measured structure from which it began. The calculation leaves out thermal and zero-point expansion."]}, "run_times": {"this_property": ["r²SCAN single point, 2 runs (56 atoms): 7 s (16 k-points) and 44 s (80 k-points) on 16 vCPUs (Intel Xeon).", "r²SCAN single point with band energies, 2 runs (56 atoms, 16 k-points): 9 s (bands at 23 k-points) and 30 s (bands at 54 k-points) on 16 vCPUs.", "r²SCAN+SOC single point with band energies (56 atoms, 16 k-points, with a search for the band edges over many further k-points): 44 s on 16 vCPUs (Intel Xeon).", "Together these used 36 vCPU-minutes."]}}